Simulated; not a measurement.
{"formula": "LaCo2Zn5", "space_group": "Immm", "property": "optical response and colour of a metal", "method": {"name": "r²SCAN", "program": "dft", "known_error": "In our tests on 21 metals, its reflectance near 633 nm missed the measured one by 4 percentage points in the median, but by 19 to 28 in copper, TiN and AuAl₂, and in an earlier test by 38 in VN."}, "notes": ["The spectrum is that of independent particles, without local fields or spin–orbit coupling. The free electrons' damping isn't calculated, but taken as 0.1 eV. The transitions between bands are smeared by 0.1 eV, and their lifetimes, which would smooth peaks and dips, are left out.", "A reflectance is a flat surface's at normal incidence, and the colour is that of its mirror reflection in daylight. They and ε are means over polarisations. The film is free-standing and has that mean ε, and the sunlight is AM1.5G. The sphere is far smaller than the wavelength, and a value for a range is a mean over photon energy.", "These are the figures of the magnetic order that is given, and can change much with that order. The plasma energy and colour can be far off if the moments are false. r²SCAN misplaces the f levels of La, so the transitions from or to them are unreliable.", "The lowest plasmon is taken as the first energy at which ε₁ rises through zero with an ε₂ under 2, or under 5 if that zero is sharp. The strongest peak of energy loss can lie far higher. Over 8 eV ε₁ often grazes zero, so the plasmon can be many eV wide, and another zero could have counted. Its energy hasn't been tested against measurement.", "The remaining notes are on the crystal's structure and ground state.", "r²SCAN puts the magnetic metals Cr, Fe and Co too low in energy beside many of their compounds, so one that has been made can seem unstable, most of all where that element is among its competing phases.", "r²SCAN can give a metal moments that are too large, or that the real one lacks, and can choose the wrong order."], "values": {"unscreened_plasma_energy_of_free_electrons_eV": 3.71, "least_unscreened_plasma_energy_over_polarisations_eV": 2.93, "polarisation_of_plasmon_and_onset": "along a", "lowest_plasmon_eV": 12.97, "interband_onset_eV": null, "reflectance_percent": {"450 nm": 59, "550 nm": 67, "633 nm": 65, "650 nm": 66}, "permittivity_at_633_nm": {"ε1": -10, "ε2": 23}, "interband_ε2": {"0.5 eV": 85, "0.75 eV": 61, "1 eV": 56, "1.25 eV": 43, "1.5 eV": 33, "2 eV": 23, "3 eV": 10, "5 eV": 7.0}, "plasmonic_quality_−ε1/ε2_at_633_nm": 0.44, "colour_CIELAB": {"L*": 85, "a*": -3, "b*": 6, "C*": 7}, "sunlight_absorbed_by_an_opaque_piece_percent": 34, "daylight_through_a_10_nm_film_percent": 22, "width_of_hyperbolic_range_eV": 0.0, "absorption_of_a_small_sphere_in_water_um2_per_um3": {"400 to 700 nm": 17, "700 to 1350 nm": 3.7}, "mean_interband_ε2_from_800_to_2500_nm": 53}, "structure": {"cell": {"a": 3.872, "b": 7.279, "c": 9.419}, "sites": [["La", "2a", 0, 0, 0], ["Co", "4j", 0.5, 0, 0.246], ["Zn", "2d", 0.5, 0, 0.5], ["Zn", "8l", 0, 0.1821, 0.3413]], "relaxed_in": "r²SCAN", "starting_structure": "a calculated one from the Alexandria database"}, "ground_state": {"method": "r²SCAN", "program": "dft", "energy_above_hull_meV_per_atom": 158, "magnetic_order": "antiferromagnetic"}, "notes_on_the_results": {"notes": ["The free electrons' plasma energy is 3.71 eV (4.6 along a, 2.9 along b and 3.3 along c). The plasmon is given for light polarised along a, where the crystal conducts best. With the transitions between bands, the lowest plasmon lies at 12.97 eV, where that polarisation's ε₁ rises through zero and ε₂, with the free electrons' part, is 0.78.", "For light polarised along a, the ε₂ of the transitions between bands is already over 1 at 0.3 eV, the lowest energy that is looked at, so no onset is given. A clear window, in which it stays under 1 just above the plasmon, is looked for only where the plasmon lies under 5 eV.", "At 633 nm, depending on the polarisation, it reflects 66% along a, 62% along b and 68% along c, a contrast of 7 points by the unrounded values.", "The absorption of a small sphere of it in water has no strong, clear peak between 0.5 and 5 eV, but rises to 75 μm² per μm³ by 5 eV. The sphere's plasmon needs ε₁ near −3.5 and a small ε₂.", "From 3.74 eV to 4.31 eV, ε₁ is negative for one polarisation and positive for another, and that is the widest of several such stretches. But to count as hyperbolic it has to be larger in size than ε₂ in both, and no such range is 0.05 eV wide. Within that stretch it comes nearest at 4.16 eV, where ε is −4.2 + 6.6i along a, 1.6 + 9.0i along b and −2.5 + 7.8i along c."]}, "run_times": {"this_property": ["r²SCAN single point with independent-particle optics (8 atoms, 800 k-points, 400-point k-mesh for the optics, 116 bands, k·p interpolation between the k-points, spin-polarised): 90 s on 16 vCPUs (Intel Xeon)."]}}